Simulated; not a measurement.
{"formula": "BaAl2GeS6", "space_group": "P1", "property": "Seebeck coefficient against doping and temperature", "of": {"carriers": "electrons"}, "method": {"name": "Boltzmann equation at a constant relaxation time, on r²SCAN's bands with spin–orbit coupling", "program": "The DFT code and BoltzTraP2 26.3.1", "known_error": "In our only tests with gaps over 1 eV in r²SCAN, on three oxides and TiCoSb, whose gaps reach 2.2 eV, it fell short of all 14 measured coefficients, typically by a third."}, "notes": ["BoltzTraP2 interpolated the bands from 412 k-points that symmetry leaves distinct, and misses further points near the edges by about 1 meV.", "Each mass is that of one parabolic band with as many electrons and the same conductivity or Seebeck coefficient.", "The values without an axis are for grains of all orientations side by side. In so low a symmetry the axes are the conductivity's principal ones, which are found anew at each doping and temperature.", "While one sign of carrier conducts, the coefficient depends on how the relaxation time changes with energy, and not on its length. The second set of values has scattering in proportion to the density of states, which in doped crystals missed measurements by more, nearly always falling short, and sometimes had the wrong sign.", "The highest power factor is sought among the dopings of 10¹⁷ to 10²¹ per cm³ that give the coefficient the carriers' own sign, and leave the Fermi level within 0.5 eV of the gap.", "Doping only moves the Fermi level in the static crystal's bands, which is crude at 10²¹ per cm³. Phonon drag and polarons are left out, and whether the crystal can be so doped or so heated isn't calculated.", "The remaining notes are on the crystal's structure and ground state.", "The gap in r²SCAN is typically 20 to 30% too narrow, by our tests."], "values": {"net_doping_per_cm3": [1e+18, 1e+19, 1e+20, 1e+21], "seebeck_coefficient_microvolt_per_K": {"300 K": [-636, -439, -250, -89], "600 K": [-723, -525, -328, -138], "900 K": [-763, -565, -367, -172]}, "seebeck_coefficient_with_scattering_by_density_of_states_microvolt_per_K": {"300 K": [-546, -350, -169, -59], "600 K": [-665, -468, -274, -110], "900 K": [-746, -548, -353, -185]}, "seebeck_coefficient_by_axis_microvolt_per_K": {"best conducting": {"300 K": [-634, -437, -247, -81], "600 K": [-713, -515, -318, -127], "900 K": [-750, -552, -354, -159]}, "second": {"300 K": [-642, -445, -257, -100], "600 K": [-734, -535, -338, -147], "900 K": [-772, -574, -376, -180]}, "third": {"300 K": [-636, -439, -251, -96], "600 K": [-732, -534, -337, -151], "900 K": [-778, -580, -383, -190]}}, "conductivity_over_relaxation_time_1e18_per_ohm_m_s": {"300 K": [0.016, 0.16, 1.6, 13], "600 K": [0.013, 0.13, 1.2, 11], "900 K": [0.01, 0.1, 1.0, 8.9]}, "conductivity_over_relaxation_time_by_axis_1e18_per_ohm_m_s": {"best conducting": {"300 K": [0.027, 0.27, 2.6, 20], "600 K": [0.019, 0.19, 1.9, 16], "900 K": [0.015, 0.15, 1.5, 13]}, "second": {"300 K": [0.013, 0.13, 1.2, 11], "600 K": [0.011, 0.1, 1.0, 9.3], "900 K": [0.0089, 0.089, 0.88, 8.0]}, "third": {"300 K": [0.0099, 0.098, 0.95, 7.8], "600 K": [0.0078, 0.078, 0.77, 6.8], "900 K": [0.0067, 0.067, 0.66, 6.1]}}, "fermi_level_above_the_conduction_band_bottom_eV": {"300 K": [-0.12, -0.06, 0.0, 0.1], "600 K": [-0.31, -0.19, -0.07, 0.08], "900 K": [-0.52, -0.35, -0.16, 0.04]}, "conductivity_mass_in_electron_masses": {"300 K": [1.7, 1.7, 1.8, 2.2], "600 K": [2.2, 2.2, 2.3, 2.7], "900 K": [2.8, 2.8, 2.8, 3.2]}, "seebeck_mass_in_electron_masses": {"300 K": [3.0, 3.0, 3.2, 3.1], "600 K": [3.0, 3.0, 2.9, 2.7], "900 K": [2.7, 2.7, 2.7, 2.5]}, "highest_power_factor_over_relaxation_time_1e10_W_per_m_K2_s": {"300 K": 13, "600 K": 22, "900 K": 27}, "doping_at_that_power_factor_per_cm3": {"300 K": 4e+20, "600 K": 6e+20, "900 K": 9e+20}, "seebeck_coefficient_at_that_power_factor_microvolt_per_K": {"300 K": -149, "600 K": -178, "900 K": -185}, "gap_of_these_bands_eV": 3.21}, "structure": {"cell": {"a": 6.237, "b": 6.273, "c": 6.379, "alpha": 99.54, "beta": 102.23, "gamma": 99.3}, "sites": [["Ba", "1a", 0, 0, 0], ["Al", "1a", 0.2039, 0.4771, 0.5888], ["Al", "1a", 0.4669, 0.6142, 0.1742], ["Ge", "1a", 0.6193, 0.1909, 0.4481], ["S", "1a", 0.1377, 0.5661, 0.2599], ["S", "1a", 0.2957, 0.1409, 0.5404], ["S", "1a", 0.4289, 0.7396, 0.8628], ["S", "1a", 0.5686, 0.2819, 0.1229], ["S", "1a", 0.7464, 0.8777, 0.4145], ["S", "1a", 0.8879, 0.4154, 0.7156]], "relaxed_in": "r²SCAN", "starting_structure": "a guess, made by putting other elements into another crystal's structure, and relaxing or resizing it with learned potentials"}, "ground_state": {"method": "r²SCAN", "program": "dft", "energy_above_hull_meV_per_atom": 6, "magnetic_order": "none"}, "notes_on_the_results": {"notes": ["The bands have a gap of 3.21 eV, against a gap of 3.21 eV without spin–orbit coupling.", "Within 0.3 eV of their bottom, the conduction bands have minima at a point near k = (0.42, 0.43, −0.58) (2 valleys), at the zone-boundary point k = (0.5, 0, −0.5) (one valley, 0.15 eV higher), at the zone-boundary point k = (0, 0.5, −0.5) (one valley, 0.21 eV higher) and at the zone-boundary point k = (0.5, −0.5, 0) (one valley, 0.29 eV higher). Here k is in the reciprocal axes of the conventional cell. Valleys with a barrier of under 15 meV between them count as one."]}, "run_times": {"this_property": ["r²SCAN+SOC single point with band energies, 3 runs (10 atoms, 48 k-points): from 19 s (bands at 57 k-points) to 98 s (bands at 304 k-points) on 16 vCPUs, summing to 3.0 min.", "BoltzTraP2, band interpolation and Boltzmann transport (10 atoms, 20 bands, 412 irreducible k-points): 12 s on 4 vCPUs (AMD EPYC).", "BoltzTraP2, band interpolation and search for valleys (10 atoms, 20 bands, 412 irreducible k-points): 6 s on 4 vCPUs (AMD EPYC).", "Together these used 48 vCPU-minutes."]}}